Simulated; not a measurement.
{"formula": "YMg2Ni9", "space_group": "R-3m", "property": "phonon spectrum", "method": {"name": "harmonic phonons by finite displacements in r²SCAN", "program": "The DFT code for the forces and phonopy 4.13 for the interpolation, with our own scripts for the force constants and sums", "known_error": "In our tests on crystals that r²SCAN makes magnetic metals, the highest optical frequency at Γ, without any longitudinal shift, was typically 4% from the measured one and at worst 19% (12 crystals), but it gave a stable ferromagnet (hcp Co) a large imaginary mode in two programs."}, "notes": ["The force constants are from frozen waves at 8 distinct wavevectors, on a superlattice that is at least 19 Å across.", "The k-mesh stands for a supercell 47 Å across, and not the 48 or more that we aim at in a metal, to keep within our limits on one calculation's memory and time.", "The electrons are smeared by 0.15 eV, which weakens any anomaly that comes from the Fermi surface.", "The sums over the modes are given whether or not the crystal survives to each temperature, and leave out anharmonicity, thermal expansion, the electrons' part and the spins' part.", "The k-points can move a metal's low modes far: in our tests a denser mesh raised one by half in one metal, and made a large imaginary one real in another.", "The spectrum is that of this magnetic state, and weak moments that the real metal lacks could hide an instability.", "An instability that the Fermi surface causes between the calculated wavevectors could be missed, as could a weak one to a uniform strain.", "The Debye temperature is that of a Debye spectrum with the same mean frequency, and can lie far from the usual one, which rests on the sound waves.", "The dispersion's lines are in the reciprocal axes of the conventional cell, and run from Γ up to the wave that doubles the primitive cell. A point with * is interpolated, which is least sure for the lowest branches, and can make a real mode imaginary.", "Wavevectors q are in the reciprocal axes of the conventional cell."], "caution": "Some of these results are doubtful; see the notes after them.", "values": {"has_imaginary_modes": false, "highest_frequency_cm-1": 348, "optical_frequencies_at_gamma_cm-1": [107, 107, 117, 121, 121, 134, 134, 134, 135, 158, 158, 191, 191, 195, 195, 204, 221, 221, 222, 222, 228, 230, 244, 244, 246, 258, 260, 260, 283, 283, 289, 337, 337], "frequencies_at_zone_boundary_cm-1": {"q = (0, 0, 3/2)": [58, 58, 71, 71, 104, 119, 119, 126, 134, 135, 138, 138, 147, 167, 167, 190, 190, 200, 200, 212, 212, 218, 223, 223, 237, 249, 249, 249, 257, 257, 279, 283, 283, 286, 320, 348], "q = (0, 1/2, 1)": [80, 105, 106, 111, 126, 131, 135, 136, 144, 147, 147, 162, 165, 174, 174, 178, 180, 200, 207, 209, 212, 217, 220, 227, 232, 237, 245, 246, 254, 261, 275, 286, 287, 294, 300, 324], "q = (1/2, 0, 1/2)": [86, 96, 99, 106, 118, 123, 136, 145, 152, 156, 161, 162, 165, 171, 172, 173, 177, 199, 206, 206, 218, 221, 221, 225, 226, 240, 245, 250, 251, 262, 276, 277, 286, 291, 312, 319]}, "dispersion_cm-1": {"(ζ, 0, 0)": {"ζ = 0": [0, 0, 0, 107, 107, 117, 121, 121, 134, 134, 134, 135, 158, 158, 191, 191, 195, 195, 204, 221, 221, 222, 222, 228, 230, 244, 244, 246, 258, 260, 260, 283, 283, 289, 337, 337], "ζ = 3/4": [62, 77, 98, 101, 115, 118, 128, 137, 140, 144, 153, 160, 165, 166, 179, 181, 185, 197, 197, 206, 209, 216, 225, 226, 234, 240, 246, 251, 253, 257, 274, 283, 284, 287, 316, 339], "ζ = 3/2": [80, 105, 106, 111, 126, 131, 135, 136, 144, 147, 147, 162, 165, 174, 174, 178, 180, 200, 207, 209, 212, 217, 220, 227, 232, 237, 245, 246, 254, 261, 275, 286, 287, 294, 300, 324]}, "(ζ, ζ, 0)": {"ζ = 0": [0, 0, 0, 107, 107, 117, 121, 121, 134, 134, 134, 135, 158, 158, 191, 191, 195, 195, 204, 221, 221, 222, 222, 228, 230, 244, 244, 246, 258, 260, 260, 283, 283, 289, 337, 337], "ζ = 1/3*": [99, 108, 110, 120, 120, 137, 139, 144, 152, 152, 152, 157, 164, 169, 171, 181, 181, 195, 200, 207, 218, 220, 225, 226, 228, 234, 240, 250, 263, 267, 269, 279, 288, 299, 301, 315], "ζ = 1/2": [80, 105, 106, 111, 126, 131, 135, 136, 144, 147, 147, 162, 165, 174, 174, 178, 180, 200, 207, 209, 212, 217, 220, 227, 232, 237, 245, 246, 254, 261, 275, 286, 287, 294, 300, 324]}, "(0, 0, ζ)": {"ζ = 0": [0, 0, 0, 107, 107, 117, 121, 121, 134, 134, 134, 135, 158, 158, 191, 191, 195, 195, 204, 221, 221, 222, 222, 228, 230, 244, 244, 246, 258, 260, 260, 283, 283, 289, 337, 337], "ζ = 3/4*": [33, 33, 66, 92, 92, 117, 123, 123, 134, 134, 134, 135, 163, 163, 183, 192, 192, 195, 195, 216, 216, 221, 223, 223, 234, 246, 246, 248, 259, 259, 269, 283, 283, 288, 327, 345], "ζ = 3/2": [58, 58, 71, 71, 104, 119, 119, 126, 134, 135, 138, 138, 147, 167, 167, 190, 190, 200, 200, 212, 212, 218, 223, 223, 237, 249, 249, 249, 257, 257, 279, 283, 283, 286, 320, 348]}}, "density_of_states": {"bin_width_cm-1": 20, "percent_of_modes": [0, 0, 1, 2, 3, 8, 7, 11, 12, 6, 11, 10, 10, 6, 8, 2, 3, 0]}, "mean_frequency_cm-1": 197, "mean_frequency_by_element_cm-1": {"Y": 142, "Mg": 233, "Ni": 195}, "debye_temperature_of_the_mean_frequency_K": 378, "widest_gap_cm-1": 0, "zero_point_energy_meV_per_atom": 36.6, "vibrational_free_energy_meV_per_atom": {"50 K": 36, "100 K": 34, "200 K": 19, "298 K": -6, "600 K": -125, "1000 K": -342}, "vibrational_entropy_J_per_K_mol_atoms": {"50 K": 1.7, "100 K": 7.8, "200 K": 20.0, "298 K": 28.8, "600 K": 45.5, "1000 K": 58.1}, "isochoric_heat_capacity_J_per_K_mol_atoms": {"50 K": 4.5, "100 K": 13.6, "200 K": 20.9, "298 K": 23.0, "600 K": 24.4, "1000 K": 24.8}, "isochoric_specific_heat_at_298_K_J_per_g_K": 0.414, "mean_on_site_force_constant_N_per_m": {"Y": 117, "Mg": 81, "Ni": 147}, "rms_displacement_along_one_axis_at_298_K_Å": {"Y": 0.078, "Mg": 0.086, "Ni": 0.074}, "rms_displacement_along_one_axis_at_0_K_Å": {"Y": 0.039, "Mg": 0.056, "Ni": 0.041}, "rms_displacement_by_axis_at_298_K_Å": {"Y": {"c": 0.086, "perpendicular to c": 0.074}, "Mg": {"c": 0.086, "perpendicular to c": 0.086}, "Ni": {"c": 0.07, "perpendicular to c": 0.076}}}, "structure": {"cell": {"a": 4.809, "c": 23.393}, "sites": [["Y", "3a", 0, 0, 0], ["Mg", "6c", 0, 0, 0.144], ["Ni", "3b", 0, 0, 0.5], ["Ni", "6c", 0, 0, 0.3337], ["Ni", "18h", 0.1654, 0.8346, 0.2492]], "relaxed_in": "r²SCAN", "starting_structure": "a calculated one from the Materials Cloud three-dimensional crystals database, as copied in the data set Massive Atomic Diversity"}, "ground_state": {"method": "r²SCAN", "program": "dft", "energy_above_hull_meV_per_atom": 0, "magnetic_order": "ferromagnetic"}, "notes_on_the_results": {"notes": ["Those differ slightly, which adds to the error of any difference between the runs, and can by itself fail a check.", "The zone's boundary is listed only where a wave doubles the cell. The softest mode there has 77% of its kinetic energy on Ni and 23% on Y, and moves the atoms mostly perpendicular to c.", "The spectrum has no gap wider than 6 cm⁻¹.", "The forces are those of its calculated ferromagnetic order at 0 K.", "The remaining notes are on the crystal's structure and ground state.", "DFT often gives a metal weak moments that the real one lacks, so this one's may not be real."]}, "run_times": {"this_property": ["r²SCAN single point, 42 runs (spin-polarised): from 17 s (12 atoms, 512 k-points) to 5.8 min (24 atoms, 256 k-points) on 16 vCPUs, summing to 2.1 h.", "r²SCAN single point, 42 runs (48 atoms, 128 k-points, spin-polarised): 42 min to 2.6 h each on 16 vCPUs, summing to 64 h.", "phonopy, phonon spectrum and thermal properties from given force constants (12 atoms): 2 s on 4 vCPUs (Intel Xeon).", "phonopy, phonon density of states from given force constants (12 atoms): 2 s on 4 vCPUs (Intel Xeon).", "phonopy, phonon dispersion from given force constants (12 atoms): 2 s on 4 vCPUs (Intel Xeon).", "Together these used 1053 vCPU-hours."]}}